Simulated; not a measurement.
{"fragment": "CH2CHCH2", "formula": "C3H5", "face": "Ir(111)", "about": "Part of a network of reactions for the thermal atomic layer deposition of Ir on itself. The slab was cut from the crystal at rev-vdW-DF2's lattice (a = 3.859 Å), and is 11.1 Å thick, with its lowest 67% of atoms held. In rev-vdW-DF2's tests of this slab with Cl, CO and an adatom, a finer k-mesh than the energies' moved an energy of adsorption by up to 0.02 eV (1.0%), a wider cell (where the site was the same) by 0.05 eV (2.3%), and more held layers by 0.06 eV (2.9%), where the percentages are of those energies' mean size.", "method": "Plane-wave PAW DFT. rev-vdW-DF2 made the structures and vibrations, from starts that learned potentials proposed, and r²SCAN+rVV10, optB88-vdW and RPBE are single points on those structures. optB88-vdW is close kin to rev-vdW-DF2, so their agreement shows little, and RPBE has no dispersion, so it binds large fragments too weakly. A star marks what is adsorbed. Each fragment is alone in its cell on a clean face, where a film that grows is crowded and rough. Energies are electronic, with no zero-point energy unless they say so. The slab is Ir96, with its lowest 64 atoms held, in a cell of 1.03 nm² by 27.5 Å, with a dipole correction. Its k-mesh is 2×2 shifted for structures and 3×3 shifted for energies, which are extrapolated from a Gaussian smearing of 0.2 eV. Each energy had a search for lower electronic states. rev-vdW-DF2's also tested for a magnet, and the other methods have spin only where it found one. Free molecules and solids were relaxed in rev-vdW-DF2 too, in cells and meshes of their own, and each method has one cutoff for them and the slab. Atoms count as bonded within 1.22 times the sum of their covalent radii plus 0.1 Å, and hollows of different stacking aren't told apart. Wavenumbers are with the slab held still, so by the reduced mass the stretch of a bond to one of its atoms is too low, by up to about half where that atom is much the lighter.", "search": "The learned potential PET-MAD relaxed 112 starts, which were made by docking it at random sites. It then tried 64 changes to the lowest. Another learned potential relaxed 144 more starts. DFT relaxed 3 of the proposed structures.", "known_errors": ["Against 9 binding energies of H, O and small molecules on Ru, Rh and Ir, derived from measurements, the mean absolute error was 0.33 eV (29% of the mean size) in rev-vdW-DF2, 0.49 (43%) in r²SCAN+rVV10, 0.33 (29%) in optB88-vdW and 0.29 (25%) in RPBE. In rev-vdW-DF2, all of them were too strong. RPBE's error is mostly that of NH₃ and two alkanes, which it binds too weakly or not at all. In rev-vdW-DF2, 7 differences between them of over 0.2 eV (0.61 on average) were 25% off, and 100% had the right sign. So rev-vdW-DF2 missed our pass mark (0.2 eV and 25%, with differences under 50% off and 85% right in sign). Trends between faces are barely tested. No measured case had a halogen, a precursor or a large ligand, or was on Mo or a compound.", "A random 75 early fragments were searched again, about three times as hard and from another seed. In rev-vdW-DF2 that found a state over 0.1 eV lower (3% of a mean formation energy) in 6 of them, by at most 0.8 eV. The larger ones among them had had about 50 to 65 starts on PET-MAD, where later ones have 112."], "first_starts_that_became_something_else_on_PET-MAD": {"CH2CH2CH*": 1}, "formation_energy_eV": {"reaction": "3 CH4(g) → CH2CHCH2* + 3.5 H2(g)", "rev-vdW-DF2": 1.6, "r²SCAN+rVV10": 1.66, "optB88-vdW": 1.64, "RPBE": 2.87, "range": "1.27 eV, 65% of their mean size (0.06 eV without RPBE)", "signs": "agree"}, "in_rev-vdW-DF2": {"bonded": "C to 1 Ir (×2)", "bonds_to_the_slab_Å": {"C1–Ir(s)": [2.15], "C6–Ir(s)": [2.15]}, "own_bonds_Å": {"C1–H2": 1.09, "C1–H3": 1.09, "C1–C4": 1.44, "C4–H5": 1.11, "C4–C6": 1.44, "C6–H7": 1.09, "C6–H8": 1.09}, "bader_charge_e": -0.02, "bader_charges_e": {"C1": -0.09, "H2": 0.05, "H3": 0.04, "C4": -0.07, "H5": 0.05, "C6": -0.09, "H7": 0.04, "H8": 0.05}, "work_function_eV": {"clean": 5.75, "with_it": 4.96}, "d_band_centre_of_the_bonded_atoms_when_clean_eV": -2.13, "largest_move_of_a_slab_atom_Å": 0.11, "wavenumbers_cm-1": "58 108 138 294 395 432 513 750 762 894 933 942 959 988 1166 1179 1338 1426 1435 2902 2997 2998 3075 3077", "poses_and_their_eV_above_it_on_the_structures_mesh": [["C to 1 Ir (×2)", 0.0], ["C to 1 Ir (×3)", 0.02], ["C to 1 Ir (×3)", 0.15]], "structure_Å": "C1 0.00 0.00 2.25; H2 0.10 1.02 2.64; H3 -0.88 -0.53 2.62; C4 1.21 -0.77 2.19; H5 2.16 -0.21 2.28; C6 1.29 -2.20 2.25; H7 0.40 -2.71 2.62; H8 2.23 -2.61 2.64; Ir(s) -0.06 0.10 0.11; Ir(s) 1.34 -2.32 0.10"}, "run_times": ["a search for a fragment's poses with the learned potential PET-MAD (104 atoms): 536 s on 16 vCPUs (AMD EPYC).", "relaxations with a learned potential, and not DFT (104 atoms): 26 s on one shared H100.", "rev-vdW-DF2 relaxation of a slab, 4 runs (96 to 104 atoms): 58 to 135 s each on 16 vCPUs (AMD EPYC).", "rev-vdW-DF2 single point on a slab, with a search for lower electronic states, 4 runs (96 to 104 atoms): 30 to 645 s each on 16 vCPUs (AMD EPYC).", "r²SCAN+rVV10 single point on a slab, with a search for lower electronic states, 2 runs (96 to 104 atoms): 206 to 241 s each on 16 vCPUs (AMD EPYC).", "optB88-vdW single point on a slab, with a search for lower electronic states, 2 runs (96 to 104 atoms): 52 to 92 s each on 16 vCPUs (AMD EPYC).", "RPBE single point on a slab, with a search for lower electronic states, 2 runs (96 to 104 atoms): 39 to 75 s each on 16 vCPUs (AMD EPYC).", "rev-vdW-DF2 force constants of an adsorbate by finite differences in the DFT code, 2 runs (104 atoms): 686 to 930 s each on 16 vCPUs (AMD EPYC)."]}